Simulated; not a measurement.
{"formula": "VMoP2", "space_group": "P-3m1", "property": "relaxed structure and formation energy", "method": {"name": "r²SCAN", "program": "dft", "known_error": "On compounds other than oxides and halides in our tests, it missed measured formation enthalpies by 0.06 eV per atom and volumes by 1.6% on average. Its competing phases and elements may have used any of our builds. Put on one zero, their energies agreed within 0.13 meV per atom in nine of ten, but about one magnetic run in fifty ended in another state."}, "notes": ["A learned potential took the relaxation's first steps, and DFT finished it. No distortion of lower symmetry was looked for, except any that an order of spins or orbitals brings, so the crystal may be unstable against one.", "The hull is built from a list of measured and predicted phases of these elements, in the same method. Most of those were relaxed by a learned potential and then loosely by DFT, which in a few left the potential's cell as it was.", "In our tests the cohesive energies of 22 transition metals missed by 0.4 eV per atom on average, and a compound carries its elements' errors in proportion.", "The states at the Fermi level are averaged over about 0.1 eV.", "The formation energy is relative to bcc V, bcc Mo and black P (measured enthalpies usually start from red P or else from white P, which lies higher)."], "structure": {"cell": {"a": 3.175, "c": 6.326}, "sites": [["V", "1a", 0, 0, 0], ["Mo", "1b", 0, 0, 0.5], ["P", "2d", "1/3", "2/3", 0.2409]], "relaxed_in": "r²SCAN", "before_relaxation": {"source": "a calculated one from the Alexandria database", "space_group": "P-3m1", "cell": {"a": 3.176, "c": 6.378}, "sites": [["V", "1a", 0, 0, 0], ["Mo", "1b", 0, 0, 0.5], ["P", "2d", "1/3", "2/3", 0.2408]]}}, "values": {"formation_energy_eV_per_atom": -0.791, "energy_above_hull_meV_per_atom": 25, "cohesive_energy_eV_per_atom": 5.06, "band_gap_eV": 0.0, "states_at_fermi_level_per_eV_per_atom": 0.45, "unenhanced_sommerfeld_coefficient_mJ_per_K2_per_mol_of_atoms": 1.06, "density_g_per_cm3": 6.28, "volume_Å3_per_atom": 13.8, "magnetic_order": "none", "dimensions_of_bonding": 3, "is_polar": false, "nearest_neighbours_Å": {"V–P": 2.38, "Mo–P": 2.46}, "neighbours": {"V": "6 P at 2.38 Å, 2 Mo at 3.16 Å and 6 V at 3.17 Å [VP₆ octahedron, angles 84 to 96°]", "Mo": "6 P at 2.46 Å, 2 V at 3.16 Å and 6 Mo at 3.17 Å [MoP₆ octahedron, angles 80 to 100°]", "P": "3 V at 2.38 Å and 3 Mo at 2.46 Å"}, "lowest_mixture_of_other_formulas": [{"formula": "VMo2P3", "space_group": "P6_3/mmc", "share_of_atoms": 0.75, "formation_energy_eV_per_atom": -0.78, "structure_is_from": "our own calculations"}, {"formula": "VP", "space_group": "P6_3/mmc", "share_of_atoms": 0.25, "formation_energy_eV_per_atom": -0.918, "structure_is_from": "the Materials Project"}], "energy_above_that_mixture_meV_per_atom": 24}, "notes_on_the_results": {"notes": ["Through its 6 P, V shares faces with 2 Mo, edges with 6 V, and corners with 12 Mo. Through its 6 P, Mo shares faces with 2 V, edges with 6 Mo, and corners with 12 V.", "The crystal lies 25 meV per atom above another structure of this formula, one from our own calculations in space group P6_3/mmc. That structure has a formation energy of −0.816 eV per atom and 13.8 Å³ per atom, and is listed with 8 atoms in its primitive cell. On its own mesh of k-points, that structure's gap is zero in r²SCAN.", "The relaxed crystal is itself among the listed phases, one from Alexandria.", "No lower state came from starting with parallel or opposed spins."]}, "run_times": {"relaxation_and_ground_state": ["The learned potential PET-OMat, first guess at the structure, which DFT may not use (4 atoms): 10 s on 4 vCPUs (AMD EPYC).", "r²SCAN single point, 7 runs: from 4 s (4 atoms, 726 k-points, light settings) to 10 s (4 atoms, 726 k-points, spin-polarised, light settings) on 4 vCPUs (AMD EPYC), summing to 54 s.", "r²SCAN single point, 2 runs (8 atoms, 432 k-points, spin-polarised, light settings): 8 to 10 s each on 16 vCPUs (AMD EPYC).", "r²SCAN relaxation (4 atoms, 864 k-points, 6 steps): 14 s on 4 vCPUs (AMD EPYC).", "r²SCAN relaxation (4 atoms, 4,356 k-points, 5 steps): 13 s on 16 vCPUs (AMD EPYC).", "r²SCAN single point with band energies (4 atoms, 972 k-points, bands at 429 k-points): 12 s on 4 vCPUs (AMD EPYC).", "Together these used 14 vCPU-minutes."]}}